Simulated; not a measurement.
{"formula": "Y3Ru2Ga4", "space_group": "C2/m", "property": "Mössbauer parameters", "of": {"nucleus": "99Ru"}, "method": {"name": "r²SCAN", "program": "dft", "known_error": "In our tests its isomer shifts missed 11 measured ones by 0.06 mm/s on average, of a range of 1.9."}, "notes": ["The parameters are for atoms at rest. Velocities are for the γ ray of 89.4 keV. The coupling is eQVzz, for the excited level's tabulated quadrupole moment Q of +231 mb (Stone, IAEA, INDC(NDS)-0833, 2021).", "The isomer shift is against Ru metal, from the density at the nucleus by a straight line that is fitted to the measured shifts of 11 sites. Four of those are complex ions, which we calculated in salts of our own choice. We haven't compared this nucleus's calculated couplings with measured ones."], "values": {"sites": {"Ru": {"isomer_shift_mm_per_s": -0.24, "quadrupole_coupling_mm_per_s": 0.31, "Vzz_1e21_V_per_m2": 3.98, "asymmetry": 0.71, "Vzz_axis": "at 74° to its shortest bond (to Ga)"}}}, "structure": {"cell": {"a": 10.37, "b": 4.308, "c": 8.303, "beta": 105.07}, "sites": [["Y", "2a", 0, 0, 0], ["Y", "4i", 0.3817, 0, 0.6224], ["Ru", "4i", 0.2903, 0, 0.2399], ["Ga", "4i", 0.097, 0, 0.65], ["Ga", "4i", 0.296, 0, 0.9389]], "relaxed_in": "r²SCAN", "starting_structure": "a calculated one from the Alexandria database"}, "ground_state": {"method": "r²SCAN", "program": "dft", "energy_above_hull_meV_per_atom": 55, "magnetic_order": "none"}, "notes_on_the_results": {"notes": ["By Löwdin's projections, Ru's d orbitals hold 7.48 electrons, and dxy + dx²−y² − (dxz + dyz)/2 − dz² is −0.04, with z along the axis of Vzz. These counts move charge from anions to cations, so they compare only between sites with like neighbours, and to about 0.03 electron. A positive imbalance makes Vzz more positive, but uneven p orbitals, which aren't counted, often outweigh it.", "The remaining notes are on the crystal's structure and ground state.", "Another structure of this formula, one from Alexandria in space group C2/m too but with its atoms arranged differently, lies 33 meV per atom below the crystal."]}, "run_times": {"this_property": ["r²SCAN single point with electric field gradients, 2 runs (9 atoms): 11 s (1,200 k-points) and 46 s (2,400 k-points) on 16 vCPUs.", "r²SCAN single point (9 atoms, 480 k-points): 11 s on 16 vCPUs (AMD EPYC).", "Together these used 18 vCPU-minutes."]}}